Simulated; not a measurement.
{"formula": "CaRh6Se8", "space_group": "R-3", "property": "plasma frequency and Fermi velocity", "method": {"name": "r²SCAN", "program": "The DFT code and BoltzTraP2 26.3.1", "known_error": "In our tests on 28 metals, its plasma frequencies missed the measured ones by 13% in the median and were mostly too high, most of all in the magnets Fe and FeSn, at 1.7 and 2.6 times the measured."}, "notes": ["BoltzTraP2 interpolated the bands from 926 irreducible k-points. The sums over the Fermi surface are at 300 K, without spin–orbit coupling. The plasma frequency is Drude's, unscreened. All electrons are taken to have one mean free path λ, which isn't calculated. Correlations that make electrons heavier are left out."], "values": {"plasma_frequency_eV": 1.73, "rms_fermi_velocity_1e5_m_per_s": 2.08, "resistivity_times_mean_free_path_1e-16_ohm_m2": 36.4, "lowest_plasma_frequency_eV": 1.52, "highest_plasma_frequency_eV": 1.83, "resistivity_times_mean_free_path_along_best_axis_1e-16_ohm_m2": 34.0, "resistivity_times_mean_free_path_along_worst_axis_1e-16_ohm_m2": 42.4}, "structure": {"cell": {"a": 9.427, "c": 11.563}, "sites": [["Ca", "3a", 0, 0, 0], ["Rh", "18f", 0.0211, 0.1996, 0.3871], ["Se", "6c", 0, 0, 0.2462], ["Se", "18f", 0.0059, 0.3885, 0.2477]], "relaxed_in": "r²SCAN", "starting_structure": "a calculated one from the Alexandria database"}, "ground_state": {"method": "r²SCAN", "program": "dft", "energy_above_hull_meV_per_atom": 112, "magnetic_order": "none"}, "notes_on_the_results": {"notes": ["The plasma frequency is 1.83 eV in the ab plane and 1.52 along c, with a root mean square of 1.73. On their own k-mesh, these sums have 0.53 states per eV and atom at the Fermi level.", "The resistivity times λ is 34.0 × 10⁻¹⁶ Ω m² in the ab plane and 42.4 along c, with a harmonic mean of 36.4."]}, "run_times": {"this_property": ["r²SCAN single point with band energies, 7 runs (15 atoms, 175 k-points): from 15 s (bands at 46 k-points) to 1.7 min (bands at 926 k-points) on 16 vCPUs, summing to 5.7 min.", "BoltzTraP2, band interpolation and Boltzmann transport, 4 runs (15 atoms, 5 bands): from 2 s (46 irreducible k-points) to 4 s (926 irreducible k-points) on 4 vCPUs, summing to 12 s.", "Together these used 92 vCPU-minutes."]}}